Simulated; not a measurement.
{"title": "Au dissolved in TaSi₂", "series": ["Au in silicides, between the sites", "Au in silicides, on a metal's site", "Au in silicides, on a non-metal's site", "Guests in TaSi₂, between the sites", "Guests in TaSi₂, on the Si site", "Guests in TaSi₂, on the Ta site"], "method": "Plane-wave PAW DFT in our DFT code, in a neutral periodic cell of the ideal crystal, of fixed size, at 0 K, with no zero-point energy or spin–orbit coupling. The learned potential PET-OMat-S 1.0 proposed starting structures, and gives none of the values. r²SCAN relaxed them with quicker settings: a 2×2×2 k-mesh, a smearing of 0.2 eV, coarser grids, larger cores for a host's late metals, and plane waves that fade out around 390 eV. r²SCAN's energies are single points at those structures, on a 5×5×5 mesh (interpolated from a coarser one) with that cutoff at 450 eV and a search for lower electronic and magnetic states, and are extrapolated from a smearing of 0.1 eV to none. PBEsol, RPBE and optB86b-vdW gave single points on the coarse mesh, with spin only where r²SCAN has moments and with those structures stretched to each one's own lattice, and take r²SCAN's correction for the mesh. Tantalum has 13 valence electrons.", "definitions": "A solution energy is that of putting one guest atom in the crystal, and is positive where that costs energy. The guest comes from face-centred cubic Au. A removed host atom goes to a reservoir at either of two limits. Each is where the host meets that pure element (body-centred cubic Ta; diamond-cubic Si) or, if that comes first, where the other element's vacancies cost nothing. Each method has its own limits, which are named as in r²SCAN. These are outer bounds, which ignore antisites, the host's other compounds and any that the guest would form. A relaxation volume is by how much the defect would swell the crystal at a fixed shape (which the bulk modulus also assumes), from the cell's pressure. The strain energy is roughly what that swelling would take off the solution energy, and hasn't been taken off. A route's highest saddle includes the making of any vacancy, and so is its activation energy in equilibrium, along its easiest direction. Routes and sites that aren't listed aren't compared, and may be lower.", "known_errors": "These solution energies haven't been checked against measurements. Interstitials' barriers in compounds haven't been checked against measurements. In compounds, activation energies were on average 51% off the measured ones, and 9 of 10 were too high. That misses our mark for the values. In tests, a final mesh 1.6 times as dense moved 9 solution energies by 0.03 eV on average (0.9% of their size, and 0.06 eV at most). Cells of twice the size moved 15 solution energies by 0.05 eV on average (1.4% of their size, and 0.19 eV at most). VASP in our DFT code's place moved 9 solution energies by 0.01 eV on average (0.3% of their size, and 0.03 eV at most).", "doubts": ["Some of these results are doubtful; see the notes after them."], "host": {"name": "TaSi₂", "structure": "CrSi₂ type", "space_group": "P6_222 (180)", "r²SCAN lattice constants, Å": [4.777, 4.777, 6.556], "r²SCAN bulk modulus, GPa": 196, "supercell": "162 sites, at least 13.11 Å from their images", "formation energy, eV per atom": {"r²SCAN": -0.46, "PBEsol": -0.58, "RPBE": -0.44, "optB86b-vdW": -0.45}, "r²SCAN mean Bader charges, e": {"Ta": 0.94, "Si": -0.47}, "r²SCAN chemical potentials, in eV from the pure elements'": {"Ta-rich": {"Ta": 0.0, "Si": -0.69}, "Si-rich": {"Ta": -1.38, "Si": 0.0}}}, "sites": {"on the Ta site": {"solution energy, eV": {"against pure Ta": {"r²SCAN": 4.06, "PBEsol": 3.57, "RPBE": 3.62, "optB86b-vdW": 3.59}, "Ta-rich": {"r²SCAN": 4.06, "PBEsol": 3.57, "RPBE": 3.62, "optB86b-vdW": 3.59}, "Si-rich": {"r²SCAN": 2.68, "PBEsol": 1.82, "RPBE": 2.29, "optB86b-vdW": 2.23}}, "agreement": "r²SCAN, PBEsol, RPBE and optB86b-vdW put its value against pure Ta from 3.57 to 4.06 eV, a spread of 12% of r²SCAN's value.", "in r²SCAN": {"guest's nearest atoms' distances, Å": {"Si": [2.64, 2.65, 2.65, 2.65, 2.82, 2.82, 2.82, 2.83, 2.95, 2.96], "Ta": [3.23, 3.23, 3.23, 3.24]}, "guest's Bader charge, e": -0.73, "guest's Bader volume, Å³": 19.1, "guest's moment, μB": 0.0, "relaxation volume, Å³": 2.9, "those distances in the perfect crystal, Å": {"Si": [2.6, 2.6, 2.6, 2.6, 2.72, 2.72, 2.72, 2.72, 2.83, 2.83], "Ta": [3.24, 3.24, 3.24, 3.24]}, "guest's distance from the site, Å": 0.01, "largest move of a host atom, Å": 0.13, "strain energy of the fixed cell, eV": 0.0, "atoms around the guest (x y z from it, Å)": "Si -1.23 -0.65 2.25; Si 1.23 0.65 2.25; Si -1.22 0.65 -2.26; Si 1.23 -0.65 -2.26; Si -2.46 1.38 0.03; Si -2.46 -1.38 -0.04; Si 2.46 -1.37 0.03; Si 2.46 1.38 -0.04; Si 0.00 -2.95 0.00; Si 0.00 2.96 0.00; Ta -1.19 -2.06 -2.19; Ta -1.19 2.07 2.18; Ta 1.20 -2.06 2.19; Ta 1.20 2.06 -2.19"}}, "on the Si site": {"solution energy, eV": {"against pure Si": {"r²SCAN": 1.53, "PBEsol": 1.5, "RPBE": 1.37, "optB86b-vdW": 1.35}, "Ta-rich": {"r²SCAN": 0.84, "PBEsol": 0.63, "RPBE": 0.7, "optB86b-vdW": 0.67}, "Si-rich": {"r²SCAN": 1.53, "PBEsol": 1.5, "RPBE": 1.37, "optB86b-vdW": 1.35}}, "agreement": "r²SCAN, PBEsol, RPBE and optB86b-vdW put its value against pure Si from 1.35 to 1.53 eV, a spread of 12% of r²SCAN's value.", "in r²SCAN": {"guest's nearest atoms' distances, Å": {"Si": [2.57, 2.57, 2.67, 2.74, 2.74, 3.18, 3.18, 3.27, 3.27], "Ta": [2.71, 2.71, 2.82, 2.82, 2.87]}, "guest's Bader charge, e": -1.1, "guest's Bader volume, Å³": 18.4, "guest's moment, μB": 0.0, "relaxation volume, Å³": 7.6, "those distances in the perfect crystal, Å": {"Si": [2.55, 2.55, 2.62, 2.83, 2.83, 3.15, 3.15], "Ta": [2.6, 2.6, 2.72, 2.72, 2.83]}, "guest's distance from the site, Å": 0.06, "largest move of a host atom, Å": 0.13, "strain energy of the fixed cell, eV": 0.02, "atoms around the guest (x y z from it, Å)": "Si -1.19 0.62 2.19; Si -0.05 -1.35 -2.19; Si -2.31 -1.34 0.00; Ta -0.01 1.44 -2.30; Ta 1.24 -0.73 2.30; Si 0.08 2.74 -0.01; Si 2.41 -1.30 0.01; Ta -2.45 1.41 0.00; Ta 0.00 -2.82 0.00; Ta 2.48 1.43 0.00; Si -2.31 -0.03 -2.17; Si -1.18 -1.99 2.18; Si 2.43 -0.01 -2.18; Si 1.21 2.11 2.18"}}, "added, as an interstitial": {"solution energy, eV": {"r²SCAN": 4.72, "PBEsol": 4.64, "RPBE": 4.55, "optB86b-vdW": 4.52}, "agreement": "r²SCAN, PBEsol, RPBE and optB86b-vdW put it from 4.52 to 4.72 eV, a spread of 4% of r²SCAN's value.", "in r²SCAN": {"form": "The guest lies off the sites, 1.7 Å from the nearest.", "guest's nearest atoms' distances, Å": {"Si": [2.26, 2.26, 2.26, 2.26], "Ta": [2.74, 2.74, 2.75, 2.75]}, "guest's Bader charge, e": -2.59, "guest's Bader volume, Å³": 21.8, "guest's moment, μB": 0.0, "relaxation volume, Å³": 27.8, "atoms around the guest (x y z from it, Å)": "Si 1.36 -1.15 -1.40; Si -1.36 1.15 -1.40; Si -1.35 -1.15 1.40; Si 1.35 1.15 1.40; Ta -1.20 2.19 1.15; Ta 1.20 -2.19 1.15; Ta 1.20 2.19 -1.15; Ta -1.20 -2.19 -1.15", "strain energy of the fixed cell, eV": 0.2}}}, "compared": {"Ta-rich": {"lowest of these sites": {"r²SCAN": "Si site", "PBEsol": "Si site", "RPBE": "Si site", "optB86b-vdW": "Si site"}, "each route's highest saddle over the guest on its lowest site, eV": {"as an interstitial": {"r²SCAN": 5.11, "PBEsol": 5.11, "RPBE": 4.91, "optB86b-vdW": 4.95}, "by Ta vacancies": {"r²SCAN": 11.8, "PBEsol": 11.44, "RPBE": 10.76, "optB86b-vdW": 10.91}, "by Si vacancies": {"r²SCAN": 2.15, "PBEsol": 2.3, "RPBE": 1.92, "optB86b-vdW": 2.1}}, "lowest of these routes": {"r²SCAN": "by Si vacancies", "PBEsol": "by Si vacancies", "RPBE": "by Si vacancies", "optB86b-vdW": "by Si vacancies"}}, "Si-rich": {"lowest of these sites": {"r²SCAN": "Si site", "PBEsol": "Si site", "RPBE": "Si site", "optB86b-vdW": "Si site"}, "each route's highest saddle over the guest on its lowest site, eV": {"as an interstitial": {"r²SCAN": 4.42, "PBEsol": 4.24, "RPBE": 4.24, "optB86b-vdW": 4.27}, "by Ta vacancies": {"r²SCAN": 8.35, "PBEsol": 7.08, "RPBE": 7.43, "optB86b-vdW": 7.51}, "by Si vacancies": {"r²SCAN": 2.84, "PBEsol": 3.17, "RPBE": 2.58, "optB86b-vdW": 2.78}}, "lowest of these routes": {"r²SCAN": "by Si vacancies", "PBEsol": "by Si vacancies", "RPBE": "by Si vacancies", "optB86b-vdW": "by Si vacancies"}}}, "notes_on_the_results": {"doubts": ["The route by Ta vacancies has doubts, which its own record lists."]}, "run_times": ["r²SCAN relaxation of the perfect supercell, in our DFT code (162 atoms): 145 s on 16 vCPUs (AMD EPYC).", "r²SCAN single points at the full cutoff, on the fine mesh with a search for lower electronic states, and on the coarse mesh, in our DFT code, 8 runs (162 to 163 atoms): 444 to 819 s each on 32 vCPUs (AMD EPYC, Intel Xeon).", "single points in PBEsol, RPBE, optB86b-vdW, in our DFT code, 4 runs (162 to 163 atoms): 154 to 1,050 s each on 8 vCPUs (AMD EPYC, Intel Xeon).", "relaxations of a reference crystal or molecule in each functional, in our DFT code, 8 runs (1 to 9 atoms): 5 to 46 s each on 8 vCPUs (AMD EPYC, Intel Xeon).", "a search for single sites' forms with the learned potential PET-OMat-S 1.0, which only proposes structures, 2 runs (162 atoms): 100 to 138 s each on 4 vCPUs (AMD EPYC).", "r²SCAN relaxations of one site, in our DFT code, 2 runs (162 atoms): 122 to 209 s each on 8 vCPUs (AMD EPYC).", "a search for forms and paths with the learned potential PET-OMat-S 1.0, which only proposes structures (163 atoms): 2,019 s on 8 vCPUs (AMD EPYC).", "a stretch of the search for the lowest path, which is many r²SCAN relaxations and elastic bands, in our DFT code, 4 runs (163 atoms): 2,096 to 3,152 s each on 16 vCPUs (AMD EPYC)."]}